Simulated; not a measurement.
{"material": "amorphous Co₈₂B₁₂Ta₆", "nominal_atomic_percent": {"B": 12.0, "Co": 82.0, "Ta": 6.0}, "how_its_cells_were_made": "The learned potential PET-OMat-S 1.0 cooled 4 melts of about 100 atoms (starting temperature 2700 to 2800 K) at 74 to 76 K/ps, with its pressure corrected to DFT's, to 45% of their starting temperature, and then to 300 K in a few ps. VASP, in r²SCAN at one k-point, with collinear spin from a ferromagnetic start, then relaxed each glass's atoms and volume at 0 K. So fast a quench leaves more disorder than a real glass has, and the composition may really crystallise or unmix.", "cell": "Number 1 of 4. One cell's values scatter about the glass's.", "atoms_in_the_cell": {"B": 12, "Co": 82, "Ta": 6}, "structure": {"method": "A learned potential's quench, relaxed in r²SCAN by VASP.", "cubic_cell_side_angstrom": 10.216, "positions_angstrom": {"B": [[7.26, 1.64, 3.28], [2.79, 3.56, 7.64], [8.69, 1.68, 6.29], [1.56, 8.65, 9.08], [3.25, 1.86, 7.71], [6.83, 0.63, 8.78], [3.06, 8.17, 3.31], [5.89, 8.29, 7.11], [1.69, 3.58, 1.0], [8.39, 7.63, 10.21], [6.9, 4.66, 8.9], [6.67, 6.67, 2.25]], "Co": [[9.95, 3.61, 1.59], [1.43, 8.84, 7.12], [2.78, 2.6, 9.69], [8.36, 1.87, 0.76], [0.29, 2.16, 10.01], [8.53, 5.8, 2.23], [2.18, 9.8, 0.46], [1.63, 1.7, 1.76], [4.9, 1.49, 8.83], [9.82, 6.91, 4.04], [9.38, 4.33, 3.81], [2.84, 5.42, 8.49], [0.87, 4.42, 9.56], [8.78, 1.1, 8.29], [9.11, 8.66, 5.6], [5.74, 1.26, 4.72], [2.28, 2.96, 5.67], [9.73, 6.07, 0.26], [4.69, 3.8, 8.37], [7.43, 9.67, 7.15], [9.32, 8.52, 8.07], [7.97, 10.17, 2.31], [7.02, 6.06, 0.27], [3.48, 1.76, 3.9], [1.32, 3.23, 3.48], [5.46, 6.61, 5.63], [1.03, 4.61, 7.16], [9.37, 1.89, 3.12], [3.8, 4.91, 6.27], [5.02, 0.18, 6.85], [7.07, 7.95, 8.83], [7.64, 7.98, 3.72], [6.64, 8.43, 1.17], [1.19, 5.22, 4.96], [10.2, 0.37, 6.39], [7.78, 2.92, 4.89], [2.25, 6.7, 6.62], [3.43, 3.35, 2.05], [0.45, 0.08, 8.96], [7.2, 5.56, 4.21], [0.82, 6.73, 8.6], [5.7, 10.07, 2.79], [3.9, 8.41, 6.57], [10.16, 2.89, 5.56], [0.12, 8.35, 0.1], [8.35, 4.16, 0.09], [6.18, 9.02, 5.19], [5.27, 7.63, 3.31], [8.29, 9.75, 10.04], [4.02, 8.83, 1.61], [8.51, 6.01, 8.36], [5.37, 5.11, 2.43], [9.07, 8.07, 1.92], [5.39, 3.76, 4.38], [2.65, 0.53, 6.04], [3.32, 4.91, 0.41], [2.28, 10.06, 2.92], [1.53, 8.38, 4.81], [6.98, 2.64, 8.95], [3.27, 4.56, 3.96], [10.16, 0.16, 1.33], [2.87, 0.04, 8.43], [1.07, 1.09, 4.4], [6.29, 0.81, 0.61], [4.82, 6.87, 0.56], [3.35, 6.46, 2.31], [8.03, 0.42, 4.8], [3.39, 6.75, 4.65], [10.17, 6.85, 6.47], [2.15, 7.04, 0.35], [8.93, 5.07, 5.93], [6.79, 1.73, 6.82], [3.96, 1.1, 1.1], [7.58, 7.12, 6.46], [9.93, 9.55, 3.62], [1.25, 8.11, 2.25], [1.15, 2.11, 7.74], [4.0, 9.55, 4.47], [7.52, 3.6, 2.47], [3.22, 7.76, 8.69], [5.49, 2.26, 2.54], [4.5, 2.5, 6.27]], "Ta": [[5.57, 3.59, 0.42], [6.51, 4.38, 6.61], [5.08, 9.27, 9.36], [5.31, 6.29, 8.32], [9.06, 3.51, 7.93], [1.11, 5.55, 2.33]]}}, "density": {"method": "The volume that VASP's r²SCAN gave after the learned potential's quench.", "known_error": "Against 31 measured amorphous metals it was 3% high on average, and its root-mean-square error in a change was 9%.", "g_per_cm3": 9.42}}